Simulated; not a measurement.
{"formula": "Au3GeBi", "space_group": "Imma", "property": "optical response and colour of a metal", "method": {"name": "r²SCAN", "program": "dft", "known_error": "In our tests on 21 metals, its reflectance near 633 nm missed the measured one by 4 percentage points in the median, but by 19 to 28 in copper, TiN and AuAl₂, and in an earlier test by 38 in VN."}, "notes": ["The spectrum is that of independent particles, without local fields or spin–orbit coupling. The free electrons' damping isn't calculated, but taken as 0.1 eV. The transitions between bands are smeared by 0.1 eV, and their lifetimes, which would smooth peaks and dips, are left out.", "A reflectance is a flat surface's at normal incidence, and the colour is that of its mirror reflection in daylight. They and ε are means over polarisations. The film is free-standing and has that mean ε, and the sunlight is AM1.5G. The sphere is far smaller than the wavelength, and a value for a range is a mean over photon energy.", "r²SCAN puts the filled d bands of Au too high, so any transitions from them begin too low, in a true metal by some tenths of an eV.", "The lowest plasmon is taken as the first energy at which ε₁ rises through zero with an ε₂ under 2, or under 5 if that zero is sharp. The strongest peak of energy loss can lie far higher. Over 8 eV ε₁ often grazes zero, so the plasmon can be many eV wide, and another zero could have counted. Its energy hasn't been tested against measurement."], "values": {"unscreened_plasma_energy_of_free_electrons_eV": 5.46, "least_unscreened_plasma_energy_over_polarisations_eV": 3.41, "polarisation_of_plasmon_and_onset": "along b", "lowest_plasmon_eV": 10.51, "interband_onset_eV": null, "reflectance_percent": {"450 nm": 60, "550 nm": 63, "633 nm": 63, "650 nm": 64}, "permittivity_at_633_nm": {"ε1": -8.6, "ε2": 23}, "interband_ε2": {"0.5 eV": 43, "0.75 eV": 39, "1 eV": 39, "1.25 eV": 38, "1.5 eV": 31, "2 eV": 22, "3 eV": 12, "5 eV": 6.1}, "plasmonic_quality_−ε1/ε2_at_633_nm": 0.37, "colour_CIELAB": {"L*": 83, "a*": -1, "b*": 2, "C*": 2}, "sunlight_absorbed_by_an_opaque_piece_percent": 33, "daylight_through_a_10_nm_film_percent": 20, "width_of_hyperbolic_range_eV": 0.0, "absorption_of_a_small_sphere_in_water_um2_per_um3": {"400 to 700 nm": 15, "700 to 1350 nm": 4.1}, "mean_interband_ε2_from_800_to_2500_nm": 38}, "structure": {"cell": {"a": 4.282, "b": 4.386, "c": 23.242}, "sites": [["Au", "4e", 0, 0.25, 0.0403], ["Au", "4e", 0, 0.25, 0.2925], ["Au", "4e", 0, 0.25, 0.7961], ["Ge", "4e", 0, 0.25, 0.1477], ["Bi", "4e", 0, 0.25, 0.5559]], "relaxed_in": "r²SCAN", "starting_structure": "a calculated one from the Alexandria database"}, "ground_state": {"method": "r²SCAN", "program": "dft", "energy_above_hull_meV_per_atom": 77, "magnetic_order": "none"}, "notes_on_the_results": {"notes": ["The free electrons' plasma energy is 5.46 eV (6.2 along a, 6.3 along b and 3.4 along c). The plasmon is given for light polarised along b, where the crystal conducts best. With the transitions between bands, the lowest plasmon lies at 10.51 eV, where that polarisation's ε₁ rises through zero and ε₂, with the free electrons' part, is 1.9.", "For light polarised along b, the ε₂ of the transitions between bands is already over 1 at 0.3 eV, the lowest energy that is looked at, so no onset is given. A clear window, in which it stays under 1 just above the plasmon, is looked for only where the plasmon lies under 5 eV.", "At 633 nm, depending on the polarisation, it reflects 58% along a, 63% along b and 68% along c, a contrast of 10 points.", "The absorption of a small sphere of it in water has no strong, clear peak between 0.5 and 5 eV, but rises to 81 μm² per μm³ by 5 eV. The sphere's plasmon needs ε₁ near −3.5 and a small ε₂.", "From 0.51 eV to 1.25 eV, ε₁ is negative for one polarisation and positive for another. But to count as hyperbolic it has to be larger in size than ε₂ in both, and no such range is 0.05 eV wide. Within that stretch it comes nearest at 0.72 eV, where ε is −57 + 42i along a, −56 + 39i along b and 19 + 59i along c."]}, "run_times": {"this_property": ["r²SCAN single point with independent-particle optics (10 atoms, 280 k-points, 152 bands, k·p interpolation between the k-points): 5.2 min on 4 vCPUs (Intel Xeon)."]}}